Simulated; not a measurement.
{"formula": "BaAg2GeTe3Se", "space_group": "P1", "property": "Pockels effect", "method": {"name": "r²SCAN perturbation theory for χ⁽²⁾, the Raman tensors and the Born charges, and r²SCAN+rVV10 finite displacements for the vibrations at Γ, in a clamped cell at 0 K and at low optical frequency", "program": "The DFT code, with our own scripts for combining those by Veithen, Gonze and Ghosez's formula", "known_error": "The error of these figures isn't known, since our tests against measurement counted no such run."}, "notes": ["If spin–orbit coupling, which this response leaves out, makes the real gap narrower than r²SCAN's is without it, the electrons' response is probably larger, and if it closes or inverts the gap these values don't hold.", "The remaining notes are on the crystal's structure and ground state.", "The ground state's two gaps alone don't show whether spin–orbit coupling has inverted the bands.", "r²SCAN+rVV10 puts Cu's and Ag's filled d levels too high, so such a compound's gap is typically 0.6 to 1.1 eV too narrow, and can close."], "caution": "Some of these results are doubtful; see the notes after them.", "values": {"largest_r_pm_per_V": null, "largest_n3r_pm_per_V": null, "largest_n3r_over_the_permittivity_along_the_field_pm_per_V": null}, "structure": {"cell": {"a": 6.825, "b": 6.756, "c": 6.933, "alpha": 111.45, "beta": 115.03, "gamma": 101.36}, "sites": [["Ag", "1a", 0, 0, 0], ["Ag", "1a", 0.3755, 0.3842, 0.0703], ["Ba", "1a", 0.1557, 0.6787, 0.5018], ["Ge", "1a", 0.675, 0.1543, 0.5048], ["Te", "1a", 0.0327, 0.5321, 0.8976], ["Te", "1a", 0.3056, 0.2029, 0.4971], ["Te", "1a", 0.6387, 0.13, 0.1082], ["Se", "1a", 0.7021, 0.8171, 0.5259]], "relaxed_in": "r²SCAN+rVV10", "starting_structure": "a calculated one from the Open Quantum Materials Database"}, "ground_state": {"method": "r²SCAN+rVV10", "program": "dft", "energy_above_hull_meV_per_atom": 30, "magnetic_order": "none"}, "notes_on_the_results": {"notes": ["Those differ slightly, which adds to the error of any difference between the runs, and can by itself fail a check.", "This run failed a check, so its figures are only in these notes, as calculated, and aren't given as values. In r²SCAN+rVV10 the gap is only 0.08 eV, under our limit of 0.3 eV, below which a response of third order may be far off. In r²SCAN+rVV10 the least direct gap is only 0.12 eV, under our limit of 0.7 eV, below which a response of third order depends strongly on the gap, and may not be converged. In r²SCAN+rVV10 the gap is only 0.08 eV, under our limit of 0.1 eV, below which the response to a field may not be converged.", "The electrons' response keeps r²SCAN's own gap, which is about 0.2 eV on its k-mesh, though a mesh can miss the band edges. The cell is clamped, as above its acoustic resonances, so the part that a piezoelectric strain adds is left out.", "r in pm/V, with its electrons' and its ions' parts in brackets, and x along a and y in the plane of a and b: r₁₁ = +260 (+281, −21.1), r₄₂ = −151 (−146, −5.52), r₂₃ = −135 (−162, +27.1), r₅₃ = +118 (+118, −0.34), r₂₂ = +104 (+126, −21.9), r₁₃ = +100 (+63.4, +37.0), and the other independent entries are smaller.", "The largest coefficient for any polarisation of the light and direction of the field is 337 pm/V, for light polarised at θ = 70° from z and φ = 15° from x, and a field at θ = 63° from z and φ = 6° from x. The clamped permittivity along that field is 26.8.", "Of that coefficient, taken as positive, the electrons give +341 pm/V and the ions −3.70. The ions' largest parts come from the vibrations at 95 cm⁻¹ (+11.5 pm/V, with its kinetic energy 52% on Te, 22% on Se and 12% on Ge), 16 cm⁻¹ (−8.44 pm/V, with 67% on Ag, 19% on Te and 12% on Ba) and 123 cm⁻¹ (−7.46 pm/V, with 48% on Te, 25% on Ba and 19% on Se).", "The electrons' refractive index n at low frequency is 4.138 for light polarised at θ = 79° from z and φ = −134° from x; 4.732 at θ = 39° from z and φ = 123° from x; 4.927 at θ = 53° from z and φ = −36° from x (x lies along a, and z is normal to a and b). A field E changes the refractive index n by −n³rE/2.", "The product n³r reaches 31911 pm/V, for light polarised at θ = 60° from z and φ = 4° from x, and a field at θ = 57° from z and φ = 4° from x. There n is 4.646 and r is 318 pm/V, of which the electrons give +316 pm/V and the ions +1.65. The ions' largest parts come from the vibrations at 95 cm⁻¹ (+10.9 pm/V, with its kinetic energy 52% on Te, 22% on Se and 12% on Ge) and 123 cm⁻¹ (−6.86 pm/V, with 48% on Te, 25% on Ba and 19% on Se).", "The ratio of n³r to the clamped permittivity along the field reaches 1221 pm/V, for light polarised at θ = 61° from z and φ = 3° from x, and a field at θ = 61° from z and φ = 21° from x. There n is 4.649, the clamped permittivity is 25.2, and r is 307 pm/V, of which the electrons give +312 pm/V and the ions −5.50. The ions' largest parts come from the vibrations at 95 cm⁻¹ (+10.5 pm/V, with its kinetic energy 52% on Te, 22% on Se and 12% on Ge) and 123 cm⁻¹ (−9.57 pm/V, with 48% on Te, 25% on Ba and 19% on Se)."]}, "run_times": {"this_property": ["r²SCAN DFPT Raman tensors and χ⁽²⁾ with their ground state (8 atoms, 4×4×4 k-mesh, 8×8×8 k-mesh for the field's response in a reduced basis): 71 min on 16 vCPUs (AMD EPYC).", "r²SCAN DFPT Raman tensors and χ⁽²⁾ with their ground state (8 atoms, 5×5×5 k-mesh, 7×7×7 k-mesh for the density and further k-points of its own for the field's response): 3.3 h on 16 vCPUs (AMD EPYC).", "r²SCAN+rVV10 finite-difference Γ-point phonons with their ground state, 2 runs (8 atoms): 4.8 min (180 k-points) and 16 min (648 k-points) on 16 vCPUs (AMD EPYC).", "r²SCAN DFPT permittivity and Born charges with their ground state (8 atoms, 180 k-points, 648-point k-mesh for the density and further k-points of its own for the field's response): 5.2 min on 16 vCPUs (AMD EPYC).", "Together these used 79 vCPU-hours."]}}